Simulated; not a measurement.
{"formula": "CsPmCr2O8", "space_group": "P-3m1", "property": "band gap", "method": {"name": "HSE06, without phonons or spin–orbit coupling", "program": "our DFT code", "known_error": "We have no test on chromates, and in our tests on 35 oxides of other early transition metals with wide gaps, HSE06 lay 1.0 eV above the measured edge of absorption on average."}, "notes": ["The chromate ion also absorbs light below this gap, by an excitation within the ion, so the gap is no edge of absorption.", "Real 4f levels can lie within the gap, and absorb light below it.", "The remaining notes are on the crystal's structure and ground state.", "Pm is calculated as trivalent, with its 4f electrons held in the core, so their moment and levels are left out. Its PAW file is pslibrary's, regenerated with an added f projector that was set by agreement with VASP."], "structure": {"cell": {"a": 5.84, "c": 8.333}, "sites": [["Cs", "1a", 0, 0, 0], ["Pm", "1b", 0, 0, 0.5], ["Cr", "2d", "1/3", "2/3", 0.2599], ["O", "2d", "1/3", "2/3", 0.0683], ["O", "6i", 0.179, 0.821, 0.325]], "relaxed_in": "r²SCAN", "starting_structure": "a calculated one from the Alexandria database"}, "values": {"band_gap_eV": 4.07, "gap_type": "direct", "valence_top_at": "Γ", "conduction_bottom_at": "Γ", "least_direct_gap_eV": 4.07}, "ground_state": {"method": "r²SCAN", "program": "our DFT code", "energy_above_hull_meV_per_atom": 0, "band_gap_eV": 2.98, "magnetic_order_without_4f_moments": "none"}, "run_times": {"this_property": ["Our DFT code, HSE06 single point with band energies (12 atoms, 48 k-points, bands at 4 k-points): 82 s on 16 vCPUs (Intel Xeon)."]}}